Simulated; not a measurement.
{"formula": "Ba3Sc2O7", "space_group": "I4/mmm", "property": "phonon spectrum", "method": {"name": "harmonic phonons by finite displacements in r²SCAN", "program": "Our DFT code for the forces and phonopy 4.13 for the interpolation, with our own scripts for the force constants and sums", "known_error": "In our tests of r²SCAN, 11 of 136 crystals with a measured structure had an imaginary mode, and in 7 crystals whose lowest mode was at 20i to 73i cm⁻¹, VASP's lay within 9 cm⁻¹ of it."}, "notes": ["The force constants are from frozen waves at 4 distinct wavevectors, on a superlattice that is at least 8 Å across.", "The electrons are smeared by 0.15 eV, which weakens any anomaly that comes from the Fermi surface.", "The zone's boundary is listed only where a wave doubles the cell.", "The k-points can move a metal's low modes far: in our tests a denser mesh raised one by half in one metal, and made a large imaginary one real in another.", "The spectrum is that of this magnetic state, and weak moments that the real metal lacks could hide an instability.", "The dispersion's lines are in the reciprocal axes of the conventional cell, and run from Γ up to the wave that doubles the primitive cell. A point with * is interpolated, which is least sure for the lowest branches, and can make a real mode imaginary. On a superlattice under 10 Å across, a low mode with * can be off by half or more, as one was in our test of HfVGe.", "A negative frequency is an imaginary one.", "Wavevectors q are in the reciprocal axes of the conventional cell.", "The remaining notes are on the crystal's structure and ground state.", "Without a U, r²SCAN can turn an insulating oxide or halide with moments into a metal.", "r²SCAN can give a metal moments that are too large, or that the real one lacks, and can choose the wrong order."], "caution": "Some of these results are doubtful; see the notes after them.", "values": {"has_imaginary_modes": true, "most_imaginary_frequency_cm-1": -104, "most_imaginary_at": "q = (1/2, 1/2, 0)", "highest_frequency_cm-1": 661, "optical_frequencies_at_gamma_cm-1": [65, 65, 76, 76, 97, 118, 127, 127, 133, 133, 156, 161, 161, 186, 195, 195, 212, 219, 219, 222, 255, 272, 281, 281, 287, 287, 390, 422, 482, 484, 484, 493, 493], "frequencies_at_zone_boundary_cm-1": {"q = (1/2, 1/2, 0)": [-104, 45, 70, 80, 83, 83, 83, 98, 98, 100, 109, 111, 116, 121, 131, 160, 161, 176, 187, 240, 243, 246, 249, 266, 266, 311, 312, 359, 373, 387, 401, 468, 486, 493, 628, 661], "q = (0, 0, 1)": [36, 36, 42, 42, 71, 79, 82, 82, 118, 129, 129, 131, 131, 164, 169, 177, 177, 178, 178, 209, 215, 221, 221, 263, 268, 283, 283, 285, 285, 398, 417, 484, 484, 493, 493, 501], "q = (1/2, 0, 1/2)": [72, 74, 79, 81, 84, 88, 92, 92, 108, 114, 132, 144, 145, 149, 153, 173, 195, 227, 228, 231, 252, 259, 261, 261, 269, 269, 275, 297, 350, 400, 403, 467, 469, 480, 552, 588]}, "dispersion_cm-1": {"(ζ, 0, 0)": {"ζ = 0": [0, 0, 0, 65, 65, 76, 76, 97, 118, 127, 127, 133, 133, 156, 161, 161, 186, 195, 195, 212, 219, 219, 222, 255, 272, 281, 281, 287, 287, 390, 422, 482, 484, 484, 493, 493], "ζ = 1/2*": [72, 76, 79, 80, 86, 87, 90, 92, 107, 115, 132, 144, 145, 149, 153, 174, 195, 227, 229, 230, 256, 256, 260, 262, 269, 269, 274, 297, 350, 399, 404, 467, 469, 480, 552, 588], "ζ = 1": [36, 36, 42, 42, 71, 79, 82, 82, 118, 129, 129, 131, 131, 164, 169, 177, 177, 178, 178, 209, 215, 221, 221, 263, 268, 283, 283, 285, 285, 398, 417, 484, 484, 493, 493, 501]}, "(ζ, ζ, 0)": {"ζ = 0": [0, 0, 0, 65, 65, 76, 76, 97, 118, 127, 127, 133, 133, 156, 161, 161, 186, 195, 195, 212, 219, 219, 222, 255, 272, 281, 281, 287, 287, 390, 422, 482, 484, 484, 493, 493], "ζ = 1/4*": [67, 69, 78, 82, 84, 86, 88, 101, 109, 111, 125, 140, 140, 157, 173, 176, 176, 177, 215, 233, 235, 243, 244, 259, 275, 289, 301, 312, 321, 393, 405, 468, 477, 481, 560, 580], "ζ = 1/2": [-104, 45, 70, 80, 83, 83, 83, 98, 98, 100, 109, 111, 116, 121, 131, 160, 161, 176, 187, 240, 243, 246, 249, 266, 266, 311, 312, 359, 373, 387, 401, 468, 486, 493, 628, 661]}, "(0, 0, ζ)": {"ζ = 0": [0, 0, 0, 65, 65, 76, 76, 97, 118, 127, 127, 133, 133, 156, 161, 161, 186, 195, 195, 212, 219, 219, 222, 255, 272, 281, 281, 287, 287, 390, 422, 482, 484, 484, 493, 493], "ζ = 1/2*": [20, 20, 43, 56, 56, 80, 80, 92, 118, 128, 128, 132, 132, 160, 166, 166, 177, 190, 190, 214, 216, 220, 220, 258, 271, 282, 282, 287, 287, 394, 419, 484, 484, 492, 493, 493], "ζ = 1": [36, 36, 42, 42, 71, 79, 82, 82, 118, 129, 129, 131, 131, 164, 169, 177, 177, 178, 178, 209, 215, 221, 221, 263, 268, 283, 283, 285, 285, 398, 417, 484, 484, 493, 493, 501]}}, "density_of_states": {"bin_width_cm-1": 40, "percent_of_modes": [1, 9, 19, 11, 10, 9, 12, 7, 3, 4, 2, 5, 4, 2, 2, 1, 0], "percent_imaginary": 0.4}, "mean_frequency_cm-1": null, "zero_point_energy_meV_per_atom": null, "vibrational_entropy_J_per_K_mol_atoms": null, "isochoric_heat_capacity_J_per_K_mol_atoms": null}, "structure": {"cell": {"a": 4.179, "c": 21.649}, "sites": [["Ba", "2a", 0, 0, 0], ["Ba", "4e", 0, 0, 0.1832], ["Sc", "4e", 0, 0, 0.4031], ["O", "2b", 0, 0, 0.5], ["O", "4e", 0, 0, 0.3058], ["O", "8g", 0, 0.5, 0.096]], "relaxed_in": "r²SCAN", "starting_structure": "a calculated one from the Alexandria database"}, "ground_state": {"method": "r²SCAN", "program": "our DFT code", "energy_above_hull_meV_per_atom": 81, "magnetic_order": "ferromagnetic", "kind_of_order_is_decided_in_this_method": false}, "notes_on_the_results": {"notes": ["The imaginary modes weren't calculated again with more k-points, although too few can make one where the bands are steep.", "There are imaginary modes at 1 of the 4 wavevectors that were calculated. The lowest calculated mode is 104i cm⁻¹ at q = (1/2, 1/2, 0). It has 90% of its kinetic energy on O, and moves the atoms mostly perpendicular to c. O moves furthest. So in r²SCAN the crystal would distort at 0 K, but that functional can invent such a mode in a magnetic metal. In our test it gave a stable ferromagnet (hcp Co) a mode of about 250i cm⁻¹ in two codes, where PBEsol has a real one at 266 cm⁻¹.", "The sums over the modes don't count as values, since they need every mode to be real. With every imaginary mode, which is 0.4% of all, taken as a real one of the same size, the sums over the zone give a mean frequency of 233 cm⁻¹, a zero-point energy of 43.4 meV per atom, and at 298 K an entropy of 28.8 and a heat capacity of 21.9 J/(K·mol of atoms). The lowest gap in the spectrum runs from 373 to 387 cm⁻¹.", "It's calculated as a metal, without LO–TO splitting, so if the real crystal has a gap, the top of each band of modes may be too low.", "The forces are those of its calculated ferromagnetic order at 0 K.", "The remaining notes are on the crystal's structure and ground state.", "The magnetic order is undecided, since the lowest states are too close to rank with confidence."]}, "run_times": {"this_property": ["Our DFT code, r²SCAN single point, 38 runs (spin-polarised): from 11 s (12 atoms, 392 k-points) to 2.8 min (24 atoms, 196 k-points) on 16 vCPUs (AMD EPYC), summing to 53 min.", "phonopy, phonon spectrum and thermal properties from given force constants (12 atoms): 2 s on 4 vCPUs (AMD EPYC).", "phonopy, phonon density of states from given force constants (12 atoms): 2 s on 4 vCPUs (AMD EPYC).", "phonopy, phonon dispersion from given force constants (12 atoms): 2 s on 4 vCPUs (AMD EPYC).", "Together these used 14 vCPU-hours."]}}